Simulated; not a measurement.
{"formula": "ScCoIrGa", "space_group": "F-43m", "property": "Bader charges", "method": {"name": "r²SCAN, with Bader's analysis of the density", "program": "our DFT code", "known_error": "In our tests on over 100 crystals, our DFT code's and VASP's mean charges of an element differed by 0.01 e in the median, and by about 0.3 e at most, in perchlorates, where our DFT code's match a calculation with all the electrons."}, "notes": ["A Bader charge is not an oxidation state: in a salt it's usually smaller, and in an alloy it also counts how the atoms share the space.", "Our own script averages the atoms' charges, and gives any maximum of the density on a bond between two like atoms of a non-metal or metalloid to those atoms.", "Electrons between the atoms, as in an electride, count as an atom's unless the density has a maximum there.", "The values leave out spin–orbit coupling.", "The remaining notes are on the crystal's structure and ground state.", "r²SCAN puts the magnetic metals Cr, Fe and Co too low in energy beside many of their compounds, so one that has been made can seem unstable, most of all where that element is among its competing phases.", "r²SCAN can give a metal moments that are too large, or that the real one lacks, and can choose the wrong order."], "caution": "The crystal's structure or ground state is in some doubt; see the notes after the results.", "values": {"mean_charges_e": {"Sc": 1.54, "Co": -0.24, "Ir": -1.63, "Ga": 0.33}, "mean_basin_volumes_Å3": {"Sc": 9.2, "Co": 13.6, "Ir": 22.0, "Ga": 12.7}}, "structure": {"cell": {"a": 6.126}, "sites": [["Sc", "4a", 0, 0, 0], ["Co", "4c", 0.25, 0.25, 0.25], ["Ir", "4d", 0.75, 0.75, 0.75], ["Ga", "4b", 0.5, 0.5, 0.5]], "relaxed_in": "r²SCAN", "starting_structure": "a calculated one from the Open Quantum Materials Database"}, "ground_state": {"method": "r²SCAN", "program": "our DFT code", "energy_above_hull_meV_per_atom": 84, "magnetic_order": "antiferromagnetic"}, "notes_on_the_results": {"notes": ["The remaining notes are on the crystal's structure and ground state.", "In its magnetic order, a distortion strains the crystal by up to 0.8%, which is averaged out in the structure that is given."]}, "run_times": {"this_property": ["Our DFT code, r²SCAN single point with Bader charges, 2 runs (16 atoms, 1,024 k-points, spin-polarised): 2.2 to 5.3 min each on 16 vCPUs (AMD EPYC)."]}}